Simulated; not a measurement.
{"series": "CoCp(CO)* → Co(CO)* + (Cp)* (Cp is cyclopentadienyl, C5H5), on the clean faces of conductors", "what_changes": "the face", "about": "These values are gathered from the members' own records, and the series may have further members that aren't given here. A pair of members is compared in the methods that have both. The methods disagree on it if two put it in opposite orders, each by more than any stated margin, and it's otherwise too close to tell if one is within that margin. Signs are counted likewise. A percentage is null where the mean size is within the margin. Agreement between methods doesn't show that they're right.", "quantities": [{"quantity": "the reaction's energy, in eV", "methods_and_checks": ["Plane-wave PAW DFT. rev-vdW-DF2 made the structures and vibrations, from starts that learned potentials proposed, and r²SCAN+rVV10, optB88-vdW and RPBE are single points on those structures. optB88-vdW is close kin to rev-vdW-DF2, so their agreement shows little, and RPBE has no dispersion, so it binds large fragments too weakly. A star marks what is adsorbed. Each fragment is alone in its cell on a clean face, where a film that grows is crowded and rough. Energies are electronic, with no zero-point energy unless they say so. Against 9 binding energies of H, O and small molecules on Ru, Rh and Ir, derived from measurements, the mean absolute error was 0.33 eV (29% of the mean size) in rev-vdW-DF2, 0.49 (43%) in r²SCAN+rVV10, 0.33 (29%) in optB88-vdW and 0.29 (25%) in RPBE. In rev-vdW-DF2, all of them were too strong. RPBE's error is mostly that of NH₃ and two alkanes, which it binds too weakly or not at all. In rev-vdW-DF2, 7 differences between them of over 0.2 eV (0.61 on average) were 25% off, and 100% had the right sign. So rev-vdW-DF2 missed our pass mark (0.2 eV and 25%, with differences under 50% off and 85% right in sign). Trends between faces are barely tested. No measured case had a halogen, a precursor or a large ligand, or was on Mo or a compound. In all 26 whole reactions that were checked against tabulated enthalpies (of metal halides, carbonyls and RuO₄), all four methods put the way from the gaseous precursor to the film too far uphill, by a mean 1.6 to 1.9 eV a molecule (47% to 57% of the mean size). Their spread doesn't show this error, and how it's shared among the steps is unknown."], "members": [{"member": "Co(0001)", "note": "Co(CO)* has a ligand that touches its Co only by another atom than the usual C, which is 2.40 Å away.", "rev-vdW-DF2": 0.38, "r²SCAN+rVV10": 0.37, "optB88-vdW": 0.49, "RPBE": 0.93}, {"member": "CoAl(110)", "note": "Co(CO)* has a moment, but r²SCAN+rVV10 would make the whole slab a magnet. So that method ran without spin, and its energy includes rev-vdW-DF2's change with spin, of -0.35 eV.", "rev-vdW-DF2": 0.93, "optB88-vdW": 1.0, "RPBE": 0.96}, {"member": "CoSi(100)", "note": "Co(CO)* has a moment, but r²SCAN+rVV10 would make the whole slab a magnet. So that method ran without spin, and its energy includes rev-vdW-DF2's change with spin, of -0.05 eV.", "rev-vdW-DF2": 0.9, "r²SCAN+rVV10": 1.12, "optB88-vdW": 0.84, "RPBE": 0.84}, {"member": "CoSi₂(110)", "rev-vdW-DF2": -0.75, "r²SCAN+rVV10": -0.83, "optB88-vdW": -0.63, "RPBE": -0.52}, {"member": "CoSi₂(111)", "rev-vdW-DF2": -0.32, "r²SCAN+rVV10": -0.48, "optB88-vdW": -0.3, "RPBE": -0.45}]}, {"quantity": "the barrier, as the rise from the reactants to the highest of them, the top and the products, in eV", "methods_and_checks": ["Plane-wave PAW DFT. rev-vdW-DF2 made the structures and vibrations, from starts that learned potentials proposed, and r²SCAN+rVV10, optB88-vdW and RPBE are single points on those structures. optB88-vdW is close kin to rev-vdW-DF2, so their agreement shows little, and RPBE has no dispersion, so it binds large fragments too weakly. A star marks what is adsorbed. Each fragment is alone in its cell on a clean face, where a film that grows is crowded and rough. Energies are electronic, with no zero-point energy unless they say so. Against 15 barriers of small molecules on Ru, Rh, Ir and NiAl, derived from measurements (three are those of functionals that match molecular beams, one of them RPBE), the mean absolute error was 0.41 eV (46% of the mean size) in rev-vdW-DF2, 0.50 (55%) in r²SCAN+rVV10, 0.35 (39%) in optB88-vdW and 0.16 (18%) in RPBE. On average rev-vdW-DF2 put the 7 from the gas 0.56 eV (77%) too low, the 5 splittings on the surface 0.29 eV (31%) too low and the 3 recombinations 0.28 eV (22%) too high. In rev-vdW-DF2, 29 differences between them of over 0.2 eV (0.87 on average) were 58% off, and 86% had the right sign. So rev-vdW-DF2 missed our pass mark (0.2 eV and 25%, with differences under 50% off and 85% right in sign). RPBE met it. Trends between faces are barely tested. No measured case had a halogen, a precursor or a large ligand, or was on Mo or a silicide. In all 26 whole reactions that were checked against tabulated enthalpies (of metal halides, carbonyls and RuO₄), all four methods put the way from the gaseous precursor to the film too far uphill, by a mean 1.6 to 1.9 eV a molecule (47% to 57% of the mean size). Their spread doesn't show this error, and how it's shared among the steps is unknown."], "members": [{"member": "Co(0001)", "note": "Co(CO)* has a ligand that touches its Co only by another atom than the usual C, which is 2.40 Å away. On a rigid slab the saddle has no imaginary mode, so its lowest one is left out of the rates. The top changes the cell's moment by -1.3 μB in rev-vdW-DF2, but by +1.0 in r²SCAN+rVV10, so their magnetic states may differ. ", "rev-vdW-DF2": 0.7, "r²SCAN+rVV10": 0.73, "optB88-vdW": 0.81, "RPBE": 1.32}, {"member": "CoAl(110)", "note": "Co(CO)* has a moment, but r²SCAN+rVV10 would make the whole slab a magnet. So that method ran without spin, and its energy includes rev-vdW-DF2's change with spin, of -0.35 eV. The top has a moment, but r²SCAN+rVV10 would make the whole slab a magnet. So that method ran without spin, and its energy includes rev-vdW-DF2's change with spin, of -0.16 eV. The top has a moment in RPBE that differs from rev-vdW-DF2's by over 2 μB, so that energy may include the slab's own magnetism. ", "rev-vdW-DF2": 1.25, "optB88-vdW": 1.32, "RPBE": 1.42}, {"member": "CoSi(100)", "note": "Co(CO)* has a moment, but r²SCAN+rVV10 would make the whole slab a magnet. So that method ran without spin, and its energy includes rev-vdW-DF2's change with spin, of -0.05 eV.", "rev-vdW-DF2": 1.27, "r²SCAN+rVV10": 1.43, "optB88-vdW": 1.22, "RPBE": 1.35}, {"member": "CoSi₂(110)", "note": "On the lowest proposed path DFT couldn't converge this step's saddle, so the barrier is only an estimate, which may be too high or too low. ", "rev-vdW-DF2": 1.67, "r²SCAN+rVV10": 1.85, "optB88-vdW": 1.59, "RPBE": 1.64}, {"member": "CoSi₂(111)", "rev-vdW-DF2": 0.43, "r²SCAN+rVV10": 0.5, "optB88-vdW": 0.3, "RPBE": 0.1}]}]}